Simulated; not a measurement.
{"material": "amorphous SiO₂/largely crystalline HfO₂ with an oxide layer of Dy, at 10.9×10¹⁴ cations/cm²", "family": "thinner and thicker dipole layers between amorphous silica and largely crystalline hafnia", "design": {"dopant": "Dy", "codopant": null, "share": 50, "cations": 12}, "added_cations_1e14_per_cm2": {"Dy": 10.88}, "method": "Learned potentials made this structure. NEP89 quenched the two films, and PET-MAD relaxed them, and then, with every mass set to 25 u, melted the middle of the stack at 5000 K, held it at 3200 K for 4.5 ps, cooled it to 1400 K in 9 ps and then to 100 K, and relaxed it. r²SCAN in our DFT code at 500 eV (PAW, Γ point, dipole correction) then relaxed it for up to 12 steps, towards 0.12 eV/Å. Atoms tagged 0 stayed where the potentials put them, and those tagged 2 moved as one body. The undoped stacks' and crystalline oxides' values were calculated beforehand in our DFT code, with the same PAW files. A threshold shift is the vacuum step of a blank, which is the same stack with a layer of HfO₂, less this stack's. The learned potential is poor for open 4f shells, so it melted Y in place of Dy, and only the DFT relaxation tells the two apart. There Dy is trivalent, with its 4f electrons held in the core, so their levels are left out of the gap. The blank's layer has as many cations as this one. What HSE06 adds to the blank is taken from a blank with eight. No cell was tested for whether bonds still join the silica to the hafnia.", "check_against_measurements": "At this dose the method failed its check. With La, Al and Y, mean shifts from the blank were 0.37 V off, where predicting no shift gives 0.29, though the three came out in the measured order. From the stack with no layer, which wasn't the check's zero, they were 0.20 V off. The measured values were interpolated or scaled from other doses, and the other elements and quantities are unchecked at this one. Measured with Dy alone, in other stacks: about −0.25 V from a 1 nm cap, of which an unknown share reached the interface (Van Elshocht et al., Journal of Vacuum Science and Technology B 27, 209, 2009).", "limits": "There is no silicon channel, gate metal or fixed charge, and the layer was put at the interface by hand. The potentials have no explicit long-range electrostatics. PET-MAD's energies favour large dipoles more than r²SCAN's do, so it probably exaggerates differences between layers. The slab's free faces can set its gap. The melt's height is fixed by an assumed volume for each oxide, which the added thickness mostly repeats.", "note": "This is one small glass. Its step scatters from glass to glass by 0.6 to 1.2 V, depending on the layer, so only the mean of many is a prediction. A state's shares are as our DFT code divides it among the atoms, and another division would give other shares.", "caution": "Some of these results are doubtful; see the notes after them.", "zero_of_the_shifts": "The blank only adds HfO₂ to HfO₂, which should shift nothing, yet its vacuum step lies 0.41 ± 0.05 V from that of the stack with no layer, for an unknown cause. So the zero of these shifts is unsure by about that much, and those from the blank were mostly more negative than the measured ones.", "threshold_shift_of_all_cells_V": {"mean": -0.648, "standard_error": 0.07, "cells": 127, "mean_from_the_stack_with_no_layer": -0.243}, "r2SCAN": {"vacuum_step_hafnia_less_silica_eV": -0.841, "slab_gap_eV": 4.005, "highest_filled_state_shares": {"O": 0.93, "Si": 0.0, "Hf": 0.03, "Dy": 0.04}, "lowest_empty_state_shares": {"O": 0.39, "Si": 0.0, "Hf": 0.6, "Dy": 0.0}, "threshold_shift_V": -0.244, "largest_force_left_eV_per_angstrom": 0.077, "dopants": {"Dy": {"effective_coordination_number": 4.96, "oxygen_bond_angstrom": 2.235, "share_of_its_oxygens_on_Si": 0.44, "share_of_its_oxygens_on_Hf": 0.34}}, "Si_O_Si_bridges": 42, "oxygens_on_one_Si": 12, "O_O_bonds": 0}, "structure_from_the_learned_potentials": {"cell_angstrom": [10.5, 10.5, 31.0], "elements": "O O O Si O O Si O O Si Si Si O O Si Si O Si O Si O Si Si Si O O Si O Si O O O Si Si O O Si O O Si O O Si O O O O O O O O O O Si O Si Si O O Si O O O O O O O O Si O O O O O O O Hf Hf Hf Hf Hf Hf O Hf O Hf O O O O Hf O Hf O O O Hf O O Hf O O O O O O Hf Hf O O O O Hf Hf O O O O O O O O O O Hf O O O O O Hf Hf Hf Hf O Hf O Hf O O O O O Hf O O O O O O O Dy Dy Dy O Dy O Dy O O Dy O O Dy Dy O O Dy O O Dy O Dy Dy", "tags": "100100001000001110111101111100100010100001000010111100110001100001110101211222212111111212221122221122111111212121212111212221212211222212121221111111111111111111111111111111", "positions_angstrom": [[2.277, 10.189, 13.411], [1.394, 6.51, 7.642], [8.62, 4.161, 5.385], [9.905, 7.57, 11.255], [8.257, 10.079, 8.924], [5.277, 7.773, 5.856], [3.845, 8.242, 6.424], [9.301, 0.424, 6.823], [5.254, 8.097, 10.45], [4.896, 7.31, 9.135], [1.675, 0.043, 9.01], [8.517, 4.153, 8.513], [9.757, 8.275, 7.556], [2.667, 0.768, 7.973], [8.11, 10.126, 10.523], [7.323, 2.306, 11.19], [5.989, 2.198, 12.163], [6.628, 7.547, 6.71], [4.139, 5.986, 9.806], [2.851, 0.291, 12.051], [4.131, 2.23, 10.19], [6.444, 8.908, 14.588], [4.367, 3.67, 6.427], [5.518, 9.113, 11.631], [8.444, 1.113, 11.121], [6.687, 5.742, 12.155], [7.922, 5.162, 11.385], [0.354, 7.96, 12.456], [2.022, 5.938, 6.26], [6.277, 7.185, 8.277], [6.043, 8.43, 13.02], [3.202, 4.806, 6.293], [3.911, 0.792, 6.963], [8.727, 9.536, 7.474], [6.6, 2.537, 9.717], [3.847, 7.892, 8.028], [0.203, 2.52, 15.314], [3.892, 2.138, 6.005], [4.679, 3.568, 8.017], [0.535, 7.675, 8.363], [0.061, 2.708, 6.554], [6.586, 10.11, 11.003], [7.195, 4.681, 6.055], [7.486, 8.92, 6.643], [1.434, 8.998, 8.606], [0.747, 5.16, 5.543], [8.832, 8.796, 11.121], [3.81, 9.864, 6.182], [0.022, 7.181, 9.821], [5.44, 10.058, 15.073], [6.429, 7.5, 15.38], [3.334, 1.812, 12.534], [7.202, 4.192, 7.593], [10.064, 4.243, 6.204], [8.196, 3.578, 11.747], [3.447, 5.529, 11.245], [5.148, 2.332, 8.945], [7.341, 6.294, 5.994], [0.371, 0.977, 8.809], [4.468, 2.656, 11.728], [2.058, 0.168, 10.614], [2.702, 7.331, 5.67], [9.688, 4.899, 7.656], [8.979, 2.593, 8.629], [5.714, 4.137, 5.577], [1.931, 5.014, 11.234], [4.326, 4.254, 11.94], [8.154, 5.09, 9.775], [9.943, 1.676, 7.678], [3.601, 6.667, 12.406], [5.21, 1.019, 7.959], [4.212, 9.958, 11.849], [9.992, 0.783, 25.615], [2.881, 0.102, 17.56], [6.437, 1.79, 21.491], [1.243, 3.176, 23.599], [2.995, 4.594, 24.081], [1.243, 1.931, 25.187], [8.249, 7.176, 25.19], [10.079, 5.64, 20.377], [6.495, 4.595, 24.08], [8.216, 2.862, 21.439], [8.227, 1.56, 19.724], [8.271, 8.194, 21.553], [1.469, 6.818, 20.323], [3.211, 0.323, 19.499], [7.348, 2.876, 17.252], [8.254, 8.425, 23.608], [0.142, 3.825, 16.314], [1.244, 5.704, 23.8], [9.996, 9.84, 24.093], [1.246, 8.425, 23.607], [1.271, 2.937, 21.524], [10.014, 7.15, 21.811], [9.999, 8.472, 25.57], [2.994, 8.474, 25.563], [8.244, 1.929, 25.185], [2.992, 3.226, 25.555], [8.375, 6.84, 19.947], [6.524, 5.698, 20.208], [9.993, 3.225, 25.561], [4.744, 0.455, 23.796], [9.976, 9.654, 21.879], [3.773, 7.407, 15.041], [6.544, 7.087, 21.681], [4.842, 4.289, 19.681], [4.86, 8.368, 21.529], [2.928, 5.456, 19.889], [4.746, 5.708, 23.792], [4.879, 1.643, 19.425], [6.492, 3.225, 25.551], [8.201, 4.275, 20.006], [2.992, 9.842, 24.089], [6.525, 0.337, 19.869], [2.999, 6.031, 25.608], [6.403, 4.306, 21.892], [8.246, 0.452, 23.801], [9.986, 4.326, 21.972], [5.11, 5.069, 15.855], [4.737, 9.562, 19.863], [2.994, 0.785, 25.611], [0.241, 1.529, 18.633], [1.242, 0.453, 23.802], [4.742, 3.182, 23.597], [6.494, 9.843, 24.089], [6.464, 9.64, 21.925], [6.496, 6.032, 25.608], [3.081, 4.294, 21.875], [8.25, 3.176, 23.599], [8.247, 5.705, 23.797], [9.885, 0.228, 19.89], [4.762, 2.957, 21.271], [4.743, 1.931, 25.181], [4.747, 7.178, 25.187], [9.995, 6.03, 25.613], [9.996, 4.591, 24.085], [8.104, 9.463, 20.033], [1.246, 7.177, 25.191], [2.886, 1.782, 21.034], [6.497, 8.474, 25.561], [3.025, 9.204, 21.992], [4.745, 8.43, 23.605], [6.492, 0.785, 25.609], [1.155, 8.464, 21.492], [1.398, 9.926, 20.066], [9.532, 1.503, 15.946], [5.038, 1.956, 16.078], [0.884, 8.89, 15.433], [6.287, 6.521, 18.384], [1.589, 1.696, 15.596], [6.843, 10.208, 17.898], [9.636, 8.044, 14.625], [8.097, 8.102, 18.014], [2.2, 7.974, 13.776], [9.248, 6.107, 11.85], [0.681, 5.905, 16.726], [9.845, 9.462, 18.253], [3.521, 0.674, 15.417], [9.331, 7.15, 16.488], [10.043, 5.311, 18.425], [9.332, 3.179, 18.062], [0.093, 3.015, 13.794], [7.934, 9.554, 14.731], [0.498, 4.824, 12.822], [5.374, 3.548, 17.394], [4.341, 6.731, 20.516], [1.244, 4.191, 20.007], [4.637, 6.865, 16.917], [2.849, 5.836, 17.923], [10.096, 1.831, 21.408], [7.104, 0.944, 16.151], [0.751, 6.191, 14.448], [5.264, 6.122, 13.865], [0.642, 0.043, 16.919]]}, "structure_after_r2SCAN": {"cell_angstrom": [10.5, 10.5, 31.0], "elements": "O O O Si O O Si O O Si Si Si O O Si Si O Si O Si O Si Si Si O O Si O Si O O O Si Si O O Si O O Si O O Si O O O O O O O O O O Si O Si Si O O Si O O O O O O O O Si O O O O O O O Hf Hf Hf Hf Hf Hf O Hf O Hf O O O O Hf O Hf O O O Hf O O Hf O O O O O O Hf Hf O O O O Hf Hf O O O O O O O O O O Hf O O O O O Hf Hf Hf Hf O Hf O Hf O O O O O Hf O O O O O O O Dy Dy Dy O Dy O Dy O O Dy O O Dy Dy O O Dy O O Dy O Dy Dy", "tags": "100100001000001110111101111100100010100001000010111100110001100001110101211222212111111212221122221122111111212121212111212221212211222212121221111111111111111111111111111111", "positions_angstrom": [[2.14, 10.156, 13.35], [1.394, 6.51, 7.642], [8.62, 4.161, 5.385], [9.807, 7.586, 11.153], [8.257, 10.079, 8.924], [5.277, 7.773, 5.856], [3.845, 8.242, 6.424], [9.301, 0.424, 6.823], [5.205, 8.119, 10.429], [4.896, 7.31, 9.135], [1.675, 0.043, 9.01], [8.517, 4.153, 8.513], [9.757, 8.275, 7.556], [2.667, 0.768, 7.973], [8.03, 10.135, 10.51], [7.315, 2.326, 11.186], [5.994, 2.232, 12.165], [6.628, 7.547, 6.71], [4.183, 5.941, 9.727], [2.797, 0.278, 12.052], [4.141, 2.197, 10.191], [6.39, 8.884, 14.473], [4.367, 3.67, 6.427], [5.472, 9.123, 11.611], [8.409, 1.106, 11.126], [6.607, 5.736, 12.028], [7.88, 5.184, 11.338], [0.292, 8.105, 12.254], [2.022, 5.938, 6.26], [6.277, 7.185, 8.277], [6.053, 8.336, 12.917], [3.202, 4.806, 6.293], [3.911, 0.792, 6.963], [8.727, 9.536, 7.474], [6.602, 2.564, 9.711], [3.847, 7.892, 8.028], [0.205, 2.346, 14.93], [3.892, 2.138, 6.005], [4.679, 3.568, 8.017], [0.535, 7.675, 8.363], [0.061, 2.708, 6.554], [6.495, 10.166, 10.967], [7.195, 4.681, 6.055], [7.486, 8.92, 6.643], [1.434, 8.998, 8.606], [0.747, 5.16, 5.543], [8.657, 8.74, 11.064], [3.81, 9.864, 6.182], [-0.038, 7.132, 9.767], [5.446, 10.141, 14.694], [6.31, 7.571, 15.414], [3.347, 1.771, 12.54], [7.202, 4.192, 7.593], [10.064, 4.243, 6.204], [8.212, 3.608, 11.718], [3.4, 5.454, 11.098], [5.148, 2.332, 8.945], [7.341, 6.294, 5.994], [0.371, 0.977, 8.809], [4.457, 2.638, 11.73], [2.061, 0.183, 10.592], [2.702, 7.331, 5.67], [9.688, 4.899, 7.656], [8.979, 2.593, 8.629], [5.714, 4.137, 5.577], [1.918, 4.883, 10.959], [4.278, 4.238, 11.893], [8.164, 5.111, 9.747], [9.943, 1.676, 7.678], [3.473, 6.629, 12.215], [5.21, 1.019, 7.959], [4.139, 9.896, 11.895], [9.737, 0.371, 25.062], [2.716, -0.24, 17.222], [6.23, 1.412, 21.021], [0.988, 2.764, 23.046], [2.74, 4.181, 23.528], [0.988, 1.519, 24.634], [7.994, 6.763, 24.638], [9.82, 5.289, 19.872], [6.24, 4.182, 23.527], [7.98, 2.475, 20.9], [7.961, 1.202, 19.186], [8.007, 7.828, 20.996], [1.291, 6.382, 19.933], [2.958, -0.189, 19.183], [7.369, 2.882, 16.741], [7.999, 8.013, 23.055], [0.106, 3.705, 15.839], [0.99, 5.292, 23.247], [9.741, 9.427, 23.54], [0.991, 8.013, 23.054], [0.98, 2.527, 20.961], [9.746, 6.782, 21.267], [9.744, 8.06, 25.017], [2.739, 8.062, 25.01], [7.989, 1.516, 24.632], [2.738, 2.814, 25.003], [8.078, 6.487, 19.41], [6.297, 5.302, 19.752], [9.738, 2.812, 25.008], [4.489, 0.043, 23.244], [9.707, 9.266, 21.331], [3.757, 7.578, 14.814], [6.305, 6.695, 21.206], [4.589, 3.828, 19.16], [4.62, 7.927, 20.985], [2.687, 5.014, 19.379], [4.491, 5.296, 23.239], [4.566, 1.13, 19.154], [6.237, 2.813, 24.998], [8.029, 3.933, 19.499], [2.737, 9.43, 23.537], [6.27, -0.044, 19.393], [2.744, 5.619, 25.056], [6.153, 3.909, 21.35], [7.991, 0.04, 23.248], [9.762, 3.932, 21.44], [4.804, 5.107, 15.456], [4.533, 9.012, 19.258], [2.739, 0.373, 25.059], [0.111, 1.224, 18.281], [0.987, 0.041, 23.249], [4.487, 2.769, 23.044], [6.239, 9.43, 23.536], [6.194, 9.238, 21.368], [6.241, 5.619, 25.055], [2.805, 3.878, 21.32], [7.995, 2.764, 23.046], [7.992, 5.292, 23.244], [9.597, -0.131, 19.363], [4.496, 2.51, 20.772], [4.488, 1.519, 24.628], [4.492, 6.766, 24.634], [9.74, 5.617, 25.06], [9.741, 4.179, 23.532], [7.851, 9.079, 19.473], [0.991, 6.764, 24.639], [2.568, 1.324, 20.623], [6.242, 8.061, 25.008], [2.79, 8.892, 21.357], [4.49, 8.018, 23.052], [6.237, 0.373, 25.057], [0.891, 8.065, 20.957], [1.062, 9.414, 19.45], [9.506, 1.384, 15.581], [4.981, 1.922, 15.874], [0.731, 8.524, 15.219], [6.016, 5.94, 17.861], [1.554, 1.545, 15.351], [6.551, 9.993, 17.429], [9.485, 7.898, 14.235], [7.822, 7.812, 17.4], [2.105, 7.908, 13.557], [9.18, 6.155, 11.826], [0.557, 5.797, 16.255], [9.463, 9.308, 17.597], [3.51, 0.574, 15.279], [9.102, 6.82, 15.954], [9.887, 5.144, 17.923], [9.34, 2.982, 17.575], [0.157, 2.738, 13.381], [7.914, 9.444, 14.576], [0.418, 4.602, 12.475], [5.426, 3.691, 16.932], [4.149, 6.27, 19.991], [0.961, 3.78, 19.423], [4.348, 6.843, 16.712], [2.609, 5.648, 17.479], [9.803, 1.42, 20.932], [7.037, 0.899, 15.861], [0.76, 6.018, 13.996], [5.132, 6.17, 13.651], [0.528, -0.167, 16.516]]}, "notes_on_the_results": {"known_limit": "Where our DFT code holds a lanthanide's 4f shell in the core, it uses pslibrary's PAW files with an added f projector. That projector was set by agreement with VASP, so a repeat in VASP isn't wholly independent. "}, "run_times": ["melt and quench of 2 cells with the learned potential PET-MAD, 64 runs (174 atoms): 2,479 to 5,408 s each on 4 vCPUs (AMD EPYC, Intel Xeon).", "r²SCAN relaxation in our DFT code, 127 runs (174 atoms): 151 to 1,354 s each on 16 vCPUs (AMD EPYC, Intel Xeon).", "HSE06 single point in our DFT code, 4 runs (174 atoms): 646 to 1,273 s each on 16 vCPUs (AMD EPYC, Intel Xeon)."]}